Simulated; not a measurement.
{"formula": "RbCdScCl6", "space_group": "P-31c", "property": "electric field gradients and quadrupole couplings", "method": {"name": "r²SCAN+rVV10", "program": "dft", "known_error": "In our tests on 74 crystals, 83 quadrupole couplings of various elements lay typically 10% from the measured ones, and within 25% four times in five, though small ones can be far off."}, "notes": ["The gradients are for atoms at rest. Vzz is the tensor's principal value of largest size. A coupling is the size of eQVzz/h, for the isotope's tabulated quadrupole moment Q (Stone, IAEA, INDC(NDS)-0833, 2021).", "The remaining notes are on the crystal's structure and ground state.", "The gap of a halide in r²SCAN+rVV10 is typically 25 to 35% too narrow, by our tests."], "structure": {"cell": {"a": 6.667, "c": 14.105}, "sites": [["Rb", "2b", 0, 0, 0], ["Cd", "2c", "1/3", "2/3", 0.25], ["Sc", "2d", "2/3", "1/3", 0.25], ["Cl", "12i", 0.0148, 0.3805, 0.6463]], "relaxed_in": "r²SCAN+rVV10", "starting_structure": "a calculated one from the Alexandria database"}, "values": {"sites": {"Rb": {"Vzz_1e21_V_per_m2": -2.0, "asymmetry": 0.0, "isotope": "87Rb", "quadrupole_coupling_size_MHz": 6.45, "highest_NQR_line_MHz": 3.22}, "Cd": {"Vzz_1e21_V_per_m2": 0.7, "asymmetry": 0.0}, "Sc": {"Vzz_1e21_V_per_m2": -0.29, "asymmetry": 0.0, "isotope": "45Sc", "quadrupole_coupling_size_MHz": 1.53, "highest_NQR_line_MHz": 0.327}, "Cl": {"Vzz_1e21_V_per_m2": -5.95, "asymmetry": 0.5, "Vzz_axis": "at 89° to its shortest bond (to Sc)", "isotope": "35Cl", "quadrupole_coupling_size_MHz": 11.7, "highest_NQR_line_MHz": 6.11}}}, "ground_state": {"method": "r²SCAN+rVV10", "program": "dft", "energy_above_hull_meV_per_atom": 25, "magnetic_order": "none"}, "notes_on_the_results": {"notes": ["By Löwdin's projections, Cl's p orbital along the axis of Vzz holds 1.93 electrons, and the two across it 1.84 each on average. These counts move charge from anions to cations, so they compare only between sites with like neighbours, and to about 0.03 electron. In our tests an imbalance of under 0.2 electron followed the gradient poorly."]}, "run_times": {"this_property": ["r²SCAN+rVV10 single point with electric field gradients (18 atoms, 75 k-points): 43 s on 4 vCPUs (Intel Xeon).", "r²SCAN+rVV10 single point (18 atoms, 75 k-points): 57 s on 4 vCPUs (Intel Xeon).", "Together these used 6.7 vCPU-minutes."]}}